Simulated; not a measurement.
{"formula": "Zr2FeAs", "space_group": "P2_1/m", "property": "electric field gradients and quadrupole couplings", "method": {"name": "r²SCAN", "program": "dft", "known_error": "In our tests on 74 crystals, none a known magnet or with a U, 83 quadrupole couplings lay typically 10% from the measured ones, but small ones can be far off, and in four salts with nearly degenerate d orbitals Fe's Mössbauer splittings were mostly 1.6 to 3 times too large."}, "notes": ["The gradients are for atoms at rest. Vzz is the tensor's principal value of largest size. A coupling is the size of eQVzz/h, for the isotope's tabulated quadrupole moment Q (Stone, IAEA, INDC(NDS)-0833, 2021). A site's number counts its element's sites in the structure's order.", "The gradients are those of the magnetic state, whose order, uneven filling of the orbitals or slight distortion can give a site a gradient or an asymmetry that the structure's symmetry forbids. Where it makes a site's atoms differ, the largest is given. An NQR line leaves out the hyperfine field of that order, which would split it.", "The remaining notes are on the crystal's structure and ground state.", "r²SCAN puts the magnetic metals Cr, Fe and Co too low in energy beside many of their compounds, so one that has been made can seem unstable, most of all where that element is among its competing phases.", "r²SCAN can give a metal moments that are too large, or that the real one lacks, and can choose the wrong order."], "caution": "Some of these results are doubtful; see the notes after them.", "values": {"sites": {"Zr1": {"Vzz_1e21_V_per_m2": 3.65, "asymmetry": 0.33, "isotope": "91Zr", "quadrupole_coupling_size_MHz": 15.5, "highest_NQR_line_MHz": 4.56}, "Zr2": {"Vzz_1e21_V_per_m2": -4.06, "asymmetry": 0.49, "isotope": "91Zr", "quadrupole_coupling_size_MHz": 17.3, "highest_NQR_line_MHz": 4.97}, "Fe": {"Vzz_1e21_V_per_m2": 4.27, "asymmetry": 0.64}, "As": {"Vzz_1e21_V_per_m2": -1.25, "asymmetry": 0.88, "Vzz_axis": "along b", "isotope": "75As", "quadrupole_coupling_size_MHz": 9.43, "highest_NQR_line_MHz": 5.29}}}, "structure": {"cell": {"a": 5.426, "b": 3.691, "c": 7.712, "beta": 109.87}, "sites": [["Zr", "2e", 0.2033, 0.25, 0.4194], ["Zr", "2e", 0.7282, 0.25, 0.9362], ["Fe", "2e", 0.1208, 0.25, 0.7858], ["As", "2e", 0.631, 0.25, 0.2873]], "relaxed_in": "r²SCAN", "starting_structure": "a calculated one from the Alexandria database"}, "ground_state": {"method": "r²SCAN", "program": "dft", "energy_above_hull_meV_per_atom": 140, "magnetic_order": "antiferromagnetic"}, "notes_on_the_results": {"notes": ["By Löwdin's projections, As's p orbital along the axis of Vzz holds 1.32 electrons, and the two across it 1.31 each on average. These counts move charge from anions to cations, so they compare only between sites with like neighbours, and to about 0.03 electron. In our tests an imbalance of under 0.2 electron followed the gradient poorly.", "At Zr1, Zr2 and Fe, a coarser mesh of k-points may change the gradient by up to a quarter, or by 0.04 × 10²¹ V/m² where it is small.", "Where the asymmetry is near 1, Vzz's sign and axis say little."]}, "run_times": {"this_property": ["r²SCAN single point with electric field gradients, 2 runs (8 atoms, spin-polarised): 95 s (1,260 k-points) and 4.0 min (2,574 k-points) on 16 vCPUs (AMD EPYC).", "r²SCAN single point (8 atoms, 672 k-points, spin-polarised): 84 s on 16 vCPUs (AMD EPYC).", "Together these used 1.9 vCPU-hours."]}}